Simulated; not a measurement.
{"formula": "Na2PbI4", "space_group": "Cmmm", "property": "point defect", "of": {"defect": "Na vacancy"}, "method": {"name": "HSE06 supercell at one k-point, with the atoms held where r²SCAN+rVV10 left them after a search in PBEsol, and corrected for its size", "program": "VASP 6.6.1, with our DFT code for the band gap and the permittivities, and pydefect 0.10.1 for the correction"}, "notes": ["Charges from +1 to −1 were calculated, in a supercell of 56 atoms whose images lie 12.8 Å apart. There, at one mean-value k-point, away from Γ, VASP relaxed seven defect structures with PBEsol, and then, with r²SCAN+rVV10, the best at each charge that the defect held. A relaxation stops, often at its first step in the second functional, once it is predicted to gain under 4 meV more in the first or 8 meV in the second, and that gain is counted. One that runs out of steps may have up to 50 meV left. The size correction (after Kumagai and Oba) uses a static permittivity of 6.7 to 13.7 by axis.", "The remaining notes are on the crystal's structure and ground state.", "Without spin–orbit coupling, the gap in r²SCAN+rVV10 of a halide of Tl or Pb is typically about 10% too narrow.", "With spin–orbit coupling a gap in r²SCAN+rVV10 is usually too narrow, so it needn't be nearer the real one than the gap without."], "caution": "Some of these results are doubtful; see the notes after them.", "values": {"stable_charges": null, "transition_levels": null}, "structure": {"cell": {"a": 8.981, "b": 12.824, "c": 4.543}, "sites": [["Na", "4e", 0.25, 0.25, 0], ["Pb", "2c", 0.5, 0, 0.5], ["I", "4g", 0.2434, 0, 0], ["I", "4j", 0, 0.2481, 0.5]], "relaxed_in": "r²SCAN+rVV10", "starting_structure": "a calculated one from the Alexandria database"}, "ground_state": {"method": "r²SCAN+rVV10", "program": "our DFT code", "energy_above_hull_meV_per_atom": 2, "magnetic_order": "none"}, "notes_on_the_results": {"notes": ["VASP then ran HSE06 on three of the defect's structures and on the perfect cell, with the atoms held. Those are the states that were stable in r²SCAN or might become so, and the hybrid hasn't tested any other charge. The valence-band top is the perfect cell's highest level, moved by r²SCAN's step from its k-point to the true top, and the gap of 3.6 eV is HSE06's by our DFT code. These values leave out spin–orbit coupling, which narrows the ground state's gap by 0.64 eV.", "Its levels in HSE06 aren't settled, since not every run finished soundly.", "Counting from the valence-band top, the study from r²SCAN+rVV10's energies, in the same gap, has (0/−1) not settled.", "These further numbers aren't settled. By HSE06's own states, at +1 and −1, (+1/−1) lies 0.11 eV above the valence-band top. The energy of a hole in a wide orbital depends on the cell. At its one k-point, the perfect crystal's highest filled level lies 0.06 eV below the valence-band top, and the hole gains up to 0.06 eV by exchange with itself."], "on_the_method": {"known_error": "This sort of defect wasn't checked systematically, but donors' levels deeper than 0.1 eV were 0.3 eV from measured ones on average, and anion vacancies' 0.5 eV."}}, "run_times": {"this_property": ["Our DFT code, r²SCAN single point, 2 runs (7 atoms): 7 s (32 k-points) and 9 s (144 k-points) on 4 vCPUs (Intel Xeon).", "Our DFT code, r²SCAN single point with band energies, 3 runs (7 atoms): from 6 s (105 k-points, bands at 4 k-points) to 9 s (32 k-points, bands at 64 k-points) on 4 vCPUs, summing to 22 s.", "Our DFT code, HSE06 single point with band energies (7 atoms, 36 k-points, bands at 5 k-points): 66 s on 16 vCPUs (Intel Xeon).", "Our DFT code, r²SCAN DFPT Γ-point phonons, permittivity and Born charges with their ground state (7 atoms, 32 k-points, 150-point k-mesh for the density and further k-points of its own for the field's response): 26 s on 16 vCPUs (Intel Xeon).", "pydefect, finite-size charge corrections, 15 runs: 2 to 3 s each on 4 vCPUs, summing to 36 s.", "Its runs, timed or not, include those on the perfect crystal, and the semilocal search for the defect's structures."]}}